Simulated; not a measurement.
{"formula": "Li2Pt3B", "space_group": "P4_332", "property": "relaxed structure and ground state", "method": {"name": "r²SCAN", "program": "dft", "spin_orbit_shift_from": {"band gap": "r²SCAN+SOC", "formation energy": "r²SCAN+SOC"}, "in_general": "The crystal is relaxed with density functional theory in a plane-wave PAW code, using r²SCAN, a meta-GGA functional, with spin. DFT starts from a learned potential's guess (PET-MAD or PET-OMat) where that lies near the starting structure, and from the starting structure too where the guess goes far. A few collinear magnetic orders are tried wherever a moment survives, and the relaxation keeps the starting symmetry unless such an order lowers it. All this is at 0 K, for perfectly ordered crystals, without zero-point energy, spin–orbit coupling, a Hubbard U or long-range dispersion forces."}, "values": {"volume_Å3_per_atom": 13.03, "density_g_per_cm3": 12.95, "formation_energy_eV_per_atom": -0.605, "cohesive_energy_eV_per_atom": 5.0, "band_gap_eV": 0.0, "formation_energy_with_spin_orbit_eV_per_atom": -0.576, "band_gap_with_spin_orbit_eV": 0.0, "magnetic_order": "none"}, "structure": {"cell": {"a": 6.788}, "sites": [["Li", "8c", 0.4466, 0.4466, 0.4466], ["Pt", "12d", 0.125, 0.688, 0.562], ["B", "4a", 0.125, 0.125, 0.125]], "relaxed_in": "r²SCAN", "starting_structure": "a measured one from the Crystallography Open Database", "before_relaxation": {"space_group": "P4_332", "cell": {"a": 6.755}, "sites": [["Li", "8c", 0.457, 0.457, 0.457], ["Pt", "12d", 0.125, 0.6921, 0.5579], ["B", "4a", 0.125, 0.125, 0.125]]}}, "measured": ["Measured at an unlisted temperature: a = 6.755 Å (Eibenstein and Jung, Journal of Solid State Chemistry, 1997; COD 1511225). The relaxed volume is 1.5% larger. In the measured cell, the relaxed fractional coordinates put every atom within 0.13 Å of its measured place. One Pt atom's 2 nearest Li in the measured crystal lie at a mean of 2.63 Å, and in the relaxed one the same atoms lie at a mean of 2.76 Å. Either the calculation or the measurement may be at fault, since published coordinates are often much less sure than the cell."], "notes_on_the_results": {"notes": ["Relaxed Li₂Pt₃B: space group P4_332, 24 atoms in the primitive cell, 13.03 Å³ per atom, 12.95 g/cm³", "Neighbours: Li has 3 Li at 2.59 Å and 9 Pt (3 at 2.76, 3 at 2.81 and 3 at 2.84 Å). Pt has 2 B at 2.16 Å (148° apart), 4 Pt at 2.75 Å and 6 Li (2 at 2.76, 2 at 2.81 and 2 at 2.84 Å). B has 6 Pt at 2.16 Å.", "Formation energy: −0.605 eV per atom, from bcc Li (space group Im-3m), fcc Pt (space group Fm-3m) and α-rhombohedral B (space group R-3m).", "Magnetism: no moments. No lower state came from starting with parallel spins.", "Band gap (r²SCAN): none, so it is a metal. The density of states at the Fermi level, averaged over about 0.1 eV, is 0.30 per eV per atom.", "In r²SCAN it is a metal with spin–orbit coupling and without it. The coupling raises the density of states at the Fermi level by 0.05 per eV per atom, to 0.35.", "In r²SCAN the coupling raises the formation energy by 0.029 eV per atom, to −0.576."]}, "run_times": {"this_calculation": ["r²SCAN single point, 4 runs (24 atoms): from 15 s (108 k-points, light settings) to 30 s (108 k-points, spin-polarised, light settings) on 4 vCPUs (AMD EPYC), summing to 93 s.", "r²SCAN single point (24 atoms, 500 k-points): 12 s on 16 vCPUs (AMD EPYC).", "r²SCAN relaxation (24 atoms, 128 k-points, 4 steps): 10 s on 16 vCPUs (AMD EPYC).", "r²SCAN single point with band energies (24 atoms, 128 k-points, bands at 48 k-points): 18 s on 16 vCPUs (AMD EPYC).", "r²SCAN single point with density of states (24 atoms, 54 k-points, 432-point k-mesh for the density of states): 10 s on 16 vCPUs (AMD EPYC).", "r²SCAN+SOC single point with density of states (24 atoms, 54 k-points, 432-point k-mesh for the density of states): 34 s on 16 vCPUs (AMD EPYC).", "Together these used 29 vCPU-minutes."]}}